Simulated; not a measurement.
{"formula": "Fr2PdPo2", "space_group": "Immm", "property": "orbital make-up of the electronic states", "method": {"name": "r²SCAN+rVV10, with Löwdin's projections of the states", "program": "our DFT code", "known_error": "In our tests on 61 crystals, our DFT code and VASP agreed within 0.05 eV on a centre and 1 point on a share nine times in ten, but another choice of orbitals often changes a share by 10 to 60% of itself, and typically moves a centre by 0.1 eV, or by 0.3 for an early metal's d and 0.7 for a metal's p."}, "notes": ["Our DFT code projects the states on free atoms' orbitals, made orthogonal by Löwdin's method, and our own script averages over energy, so counts and shares are approximate.", "A shell's centre is the mean energy of the middle 80% of its filled states, over all its element's atoms, and its marks are the means around their 10% and 90% points. Its count includes its share of the bonds, so a formally empty shell has one too.", "Energies are from the valence-band top, and states are counted down to −12 eV, or −17 for Po 6p. A shell may have gaps between its marks, so its centre is a mean and needn't be a level. Weight in a distant band can pull a mark far out, and the centre too.", "The shares of the highest filled and the lowest empty state are means over any states that are degenerate with them. Those within 0.3 eV can differ, since a flatter band nearby can outweigh that state.", "The rest of the states lies in shells that aren't named, such as most elements' outer s, or in no orbital, as between the atoms. Most metals' empty p shells aren't projected on, so their neighbours' counts and shares take in part of that weight.", "These states are calculated without spin–orbit coupling, which would split Po 6p, and could mix or swap the make-up of the band edges.", "The remaining notes are on the crystal's structure and ground state.", "Nearly all the compounds of Fr and Po from which the hull is built are copies of like elements' compounds, so a missing competing phase is likelier than usual.", "The ground state's two gaps alone don't show whether spin–orbit coupling has inverted the bands.", "Without spin–orbit coupling, the gap in r²SCAN+rVV10 of a compound of Pb, Bi or Po can be far wider than the real one, as it is in PbTe and Bi₂Te₃.", "With spin–orbit coupling a gap in r²SCAN+rVV10 is usually too narrow, unless the bands are inverted, so it needn't be nearer the real one than the gap without."], "values": {"filled_shells": {"Pd 4d": {"electrons_per_atom": 9.3, "centre_eV": -2.22, "lower_mark_eV": -3.6, "upper_mark_eV": -1.0}, "Po 6p": {"electrons_per_atom": 4.7, "centre_eV": -1.84, "lower_mark_eV": -3.9, "upper_mark_eV": -0.5}}, "shares_within_0.3_eV_of_the_valence_band_top_percent": {"Po 6p": 80, "Pd 4d": 14, "the rest": 6}, "shares_within_0.3_eV_of_the_conduction_band_bottom_percent": {"Po 6p": 53, "Pd 4d": 26, "the rest": 21}, "shares_of_the_highest_filled_state_percent": {"Po 6p": 89, "Pd 4d": 7, "the rest": 4}, "shares_of_the_lowest_empty_state_percent": {"Po 6p": 45, "Pd 4d": 28, "the rest": 27}}, "structure": {"cell": {"a": 4.183, "b": 8.573, "c": 11.635}, "sites": [["Fr", "4i", 0, 0, 0.3001], ["Pd", "2b", 0, 0.5, 0.5], ["Po", "4g", 0, 0.2093, 0]], "relaxed_in": "r²SCAN+rVV10", "starting_structure": "a guess, made by putting other elements into another crystal's structure, with its cell estimated from like compounds, by learned potentials and a fit to DFT's volumes"}, "ground_state": {"method": "r²SCAN+rVV10", "program": "our DFT code", "energy_above_hull_meV_per_atom": 0, "magnetic_order": "none"}, "run_times": {"this_property": ["Our DFT code, r²SCAN+rVV10 single point with density of states (5 atoms, 8×8×8 k-mesh, 15×15×15 k-mesh for the density of states): 1.7 min on 16 vCPUs (Intel Xeon)."]}}